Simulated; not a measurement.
{"formula": "C16H14Cl2N2O2", "space_group": "P-1", "property": "band gap under pressure", "method": {"name": "r²SCAN+rVV10, from cells of slightly less and more volume with the shape and atoms relaxed, at 0 K", "program": "dft", "known_error": "In our tests of r²SCAN on nine mostly stiff crystals without moments, the gap's dE/d ln V was on average 1.0 eV from the measured one and its dE/dP 7 meV per GPa, though a soft crystal's error per GPa can be many times that."}, "notes": ["Its molecules, chains or layers are only weakly bound to one another, so the modulus, and any slope per GPa, is rough.", "The remaining notes are on the crystal's structure and ground state.", "In a crystal of molecules, the gap in r²SCAN+rVV10 was typically 35 to 45% narrower than by G₀W₀ in our tests."], "caution": "Some of these results are doubtful; see the notes after them.", "structure": {"cell": {"a": 3.752, "b": 6.121, "c": 15.048, "alpha": 90.34, "beta": 88.77, "gamma": 88.62}, "sites": [["C", "2i", 0.0173, 0.2757, 0.1889], ["C", "2i", 0.016, 0.3343, 0.2787], ["C", "2i", 0.1153, 0.5819, 0.8737], ["C", "2i", 0.1332, 0.4602, 0.6929], ["C", "2i", 0.1509, 0.3986, 0.5995], ["C", "2i", 0.2496, 0.3773, 0.8465], ["C", "2i", 0.262, 0.3164, 0.7583], ["C", "2i", 0.3355, 0.1927, 0.5686], ["H", "2i", 0.1281, 0.1172, 0.1692], ["H", "2i", 0.1144, 0.6286, 0.9432], ["H", "2i", 0.1356, 0.268, 0.3962], ["H", "2i", 0.1389, 0.0681, 0.5559], ["H", "2i", 0.3691, 0.1563, 0.74], ["H", "2i", 0.4815, 0.2216, 0.5067], ["H", "2i", 0.4822, 0.8736, 0.3828], ["O", "2i", 0.1567, 0.1919, 0.3361], ["N", "2i", 0.0056, 0.4684, 0.4564], ["Cl", "2i", 0.4078, 0.1965, 0.9262]], "relaxed_in": "r²SCAN+rVV10", "starting_structure": "a measured one from the Crystallography Open Database"}, "values": {"gap_slope_with_pressure_meV_per_GPa": -91.9, "gap_slope_with_log_volume_eV": 1.19, "least_direct_gap_slope_with_log_volume_eV": 0.68, "hydrostatic_bulk_modulus_GPa": 13.0}, "ground_state": {"method": "r²SCAN+rVV10", "program": "dft", "energy_above_hull_meV_per_atom": 289, "band_gap_eV": 2.0, "magnetic_order": "none"}, "notes_on_the_results": {"notes": ["With 2% less and more volume (steps of 0.02 in ln V), and the shape and atoms relaxed, the pressure changes by +0.28 and −0.24 GPa, which is a bulk modulus of 13.0 GPa. Each 1% of volume changes a by 0.44%, b by 0.42% and c by 0.15%, and the angles too.", "The r²SCAN+rVV10 gap changes by −25 meV when squeezed and by +23 meV when stretched, so dE/d ln V is 1.19 eV and dE/dP is −91.9 meV per GPa.", "The least direct gap changes by −14 meV when squeezed and by +13 meV when stretched, so its dE/d ln V is 0.68 eV and its dE/dP is −52.6 meV per GPa.", "A slope of under 1 eV in the volume is within the method's error, so even its sign is unsure.", "The remaining notes are on the crystal's structure and ground state.", "Its volume ends 7% smaller than in the measured structure from which it began. The calculation leaves out thermal and zero-point expansion."]}, "run_times": {"this_property": ["r²SCAN+rVV10 relaxation in a fixed cell, 11 runs (36 atoms, 108 k-points): from 15 s (1 step) to 79 s (9 steps) on 16 vCPUs, summing to 8.2 min.", "r²SCAN+rVV10 single point with band energies, 3 runs (36 atoms, bands at 64 k-points): from 6 s (30 k-points) to 10 s (24 k-points) on 16 vCPUs, summing to 26 s.", "Together these used 2.3 vCPU-hours."]}}